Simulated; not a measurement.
{"formula": "Cr2Mn21C6", "space_group": "P1", "property": "Bader charges", "method": {"name": "r²SCAN, with Bader's analysis of the density", "program": "our DFT code", "known_error": "In our tests on over 100 crystals, our DFT code's and VASP's mean charges of an element differed by 0.01 e in the median, and by about 0.3 e at most, in perchlorates, where our DFT code's match a calculation with all the electrons."}, "notes": ["Sites are numbered by element in the order of the structure's list, and are given only where an element's atoms differ by 0.05 e or more.", "A Bader charge is not an oxidation state: in a salt it's usually smaller, and in an alloy it also counts how the atoms share the space.", "Our own script averages the atoms' charges, and gives any maximum of the density on a bond between two like atoms of a non-metal or metalloid to those atoms.", "Electrons between the atoms, as in an electride, count as an atom's unless the density has a maximum there.", "The remaining notes are on the crystal's structure and ground state.", "r²SCAN puts the magnetic metals Cr, Fe and Co too low in energy beside many of their compounds, so one that has been made can seem unstable, most of all where that element is among its competing phases.", "A non-collinear magnetic order, of which none was calculated, may be lower.", "r²SCAN can give a metal moments that are too large, or that the real one lacks, and can choose the wrong order.", "r²SCAN's large moments on Mn made several metals' volumes over 5% too large in our tests."], "caution": "The crystal's structure or ground state is in some doubt; see the notes after the results.", "values": {"mean_charges_e": {"Cr": 0.5, "Mn": 0.39, "C": -1.54}, "charges_of_unlike_sites_e": {"Mn1": 0.51, "Mn2": 0.36, "Mn3": 0.41, "Mn4": 0.19, "Mn5": 0.27, "Mn6": 0.19, "Mn7": 0.39, "Mn8": 0.31, "Mn9": 0.52, "Mn10": 0.29, "Mn11": 0.4, "Mn12": 0.38, "Mn13": 0.54, "Mn14": 0.5, "Mn15": 0.39, "Mn16": 0.4, "Mn17": 0.52, "Mn18": 0.55, "Mn19": 0.32, "Mn20": 0.39, "Mn21": 0.4}, "mean_basin_volumes_Å3": {"Cr": 11.9, "Mn": 10.7, "C": 9.8}}, "structure": {"cell": {"a": 7.511, "b": 7.534, "c": 7.598, "alpha": 60.44, "beta": 60.67, "gamma": 60.24}, "sites": [["Cr", "1a", 0, 0, 0], ["Cr", "1a", 0.4974, 0.504, 0.4845], ["Mn", "1a", 0.1019, 0.6344, 0.6253], ["Mn", "1a", 0.2383, 0.2558, 0.5799], ["Mn", "1a", 0.2419, 0.5941, 0.2366], ["Mn", "1a", 0.2419, 0.921, 0.5795], ["Mn", "1a", 0.2503, 0.2541, 0.2338], ["Mn", "1a", 0.2501, 0.5883, 0.8959], ["Mn", "1a", 0.2575, 0.9028, 0.2416], ["Mn", "1a", 0.2661, 0.2484, 0.8972], ["Mn", "1a", 0.3975, 0.8692, 0.8521], ["Mn", "1a", 0.5843, 0.2621, 0.8985], ["Mn", "1a", 0.584, 0.9166, 0.2485], ["Mn", "1a", 0.5887, 0.2605, 0.237], ["Mn", "1a", 0.6267, 0.6344, 0.6215], ["Mn", "1a", 0.6334, 0.1068, 0.6192], ["Mn", "1a", 0.6337, 0.6389, 0.0828], ["Mn", "1a", 0.8658, 0.8661, 0.3952], ["Mn", "1a", 0.8672, 0.3967, 0.8585], ["Mn", "1a", 0.871, 0.8727, 0.8568], ["Mn", "1a", 0.9076, 0.2478, 0.5811], ["Mn", "1a", 0.9076, 0.5938, 0.2325], ["Mn", "1a", 0.9148, 0.2456, 0.2417], ["C", "1a", 0.5228, 0.5326, 0.9629], ["C", "1a", 0.529, 0.9763, 0.5171], ["C", "1a", 0.5338, 0.9736, 0.9559], ["C", "1a", 0.9636, 0.5353, 0.52], ["C", "1a", 0.973, 0.5297, 0.9595], ["C", "1a", 0.9754, 0.9689, 0.5162]], "relaxed_in": "r²SCAN", "starting_structure": "a calculated one from the Alexandria database"}, "ground_state": {"method": "r²SCAN", "program": "our DFT code", "energy_above_hull_meV_per_atom": 90, "magnetic_order": "ferrimagnetic", "kind_of_order_is_decided_in_this_method": false}, "notes_on_the_results": {"notes": ["The remaining notes are on the crystal's structure and ground state.", "The crystal's relaxation began in space group Fm-3m with 29 atoms in the primitive cell, and didn't keep that symmetry.", "The magnetic order is undecided, since the lowest states are too close to rank with confidence."]}, "run_times": {"this_property": ["Our DFT code, r²SCAN single point with Bader charges (29 atoms, 7×7×7 k-mesh, spin-polarised): 44 min on 16 vCPUs (Intel Xeon)."]}}